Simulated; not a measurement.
{"formula": "Mg16Al12Ge", "space_group": "Cm", "property": "relaxed structure and formation energy", "method": {"name": "r²SCAN", "program": "dft", "known_error": "On alloys and other crystals with few anions or none in our tests, it missed measured formation enthalpies by 0.05 eV per atom and volumes by 1.5% on average. Its competing phases and elements may have used any of our builds. Put on one zero, their energies agreed within 0.13 meV per atom in nine of ten, but about one magnetic run in fifty ended in another state."}, "notes": ["A learned potential took the relaxation's first steps, and DFT finished it. No distortion of lower symmetry was looked for, except any that an order of spins or orbitals brings, so the crystal may be unstable against one.", "The hull is built from a list of measured and predicted phases of these elements, in the same method. Most of those were relaxed by a learned potential and then loosely by DFT, which in a few left the potential's cell as it was.", "The states at the Fermi level are averaged over about 0.1 eV.", "A label such as Mg1 counts that element's sites, in the structure's order.", "The formation energy is relative to hcp Mg, fcc Al and diamond Ge."], "structure": {"cell": {"a": 10.422, "b": 14.558, "c": 9.025, "beta": 123.9}, "sites": [["Mg", "2a", 0, 0, 0], ["Mg", "2a", 0.0036, 0, 0.3482], ["Mg", "2a", 0.3144, 0, 0.0554], ["Mg", "2a", 0.358, 0, 0.6756], ["Mg", "4b", 0.0187, 0.3111, 0.6625], ["Mg", "4b", 0.0438, 0.3664, 0.3529], ["Mg", "4b", 0.2025, 0.2023, 0.0266], ["Mg", "4b", 0.3309, 0.3228, 0.357], ["Mg", "4b", 0.3492, 0.3399, 0.7473], ["Mg", "4b", 0.4475, 0.1536, 0.9481], ["Al", "2a", 0.6416, 0, 0.1791], ["Al", "2a", 0.8248, 0, 0.5347], ["Al", "4b", 0.0981, 0.0936, 0.7128], ["Al", "4b", 0.1846, 0.1866, 0.528], ["Al", "4b", 0.2337, 0.4062, 0.9922], ["Al", "4b", 0.2672, 0.0922, 0.3321], ["Al", "4b", 0.4986, 0.3132, 0.1604], ["Ge", "2a", 0.6601, 0, 0.6853]], "relaxed_in": "r²SCAN", "before_relaxation": {"source": "a calculated one from the Alexandria database", "space_group": "Cm", "cell": {"a": 10.48, "b": 14.756, "c": 9.042, "beta": 124.11}, "sites": [["Mg", "2a", 0, 0, 0], ["Mg", "2a", 0.0061, 0, 0.3519], ["Mg", "2a", 0.3157, 0, 0.0582], ["Mg", "2a", 0.3595, 0, 0.6809], ["Mg", "4b", 0.0187, 0.3098, 0.6627], ["Mg", "4b", 0.0442, 0.3658, 0.3535], ["Mg", "4b", 0.2046, 0.2025, 0.0289], ["Mg", "4b", 0.3318, 0.324, 0.3558], ["Mg", "4b", 0.3495, 0.3397, 0.7499], ["Mg", "4b", 0.4475, 0.154, 0.9488], ["Al", "2a", 0.6401, 0, 0.1771], ["Al", "2a", 0.8267, 0, 0.5365], ["Al", "4b", 0.0994, 0.0931, 0.7147], ["Al", "4b", 0.1841, 0.1863, 0.529], ["Al", "4b", 0.2343, 0.4059, 0.9927], ["Al", "4b", 0.2688, 0.0919, 0.3351], ["Al", "4b", 0.4995, 0.3128, 0.1611], ["Ge", "2a", 0.6533, 0, 0.6786]]}}, "values": {"formation_energy_eV_per_atom": -0.012, "energy_above_hull_meV_per_atom": 40, "cohesive_energy_eV_per_atom": 2.58, "band_gap_eV": 0.0, "states_at_fermi_level_per_eV_per_atom": 0.36, "unenhanced_sommerfeld_coefficient_mJ_per_K2_per_mol_of_atoms": 0.85, "density_g_per_cm3": 2.29, "volume_Å3_per_atom": 19.59, "magnetic_order": "none", "dimensions_of_bonding": 3, "is_polar": true, "nearest_neighbours_Å": {"Al–Al": 2.66, "Al–Ge": 2.72, "Mg–Al": 2.84, "Mg–Mg": 3.02}, "neighbours": {"Mg1": "6 Mg (4 at 3.02 to 3.12 and 2 at 3.55 Å), 6 Al (2 at 3.04, 2 at 3.06 and 2 at 3.08 Å) and 1 Ge at 3.07 Å [3 more Al at 3.52 to 3.55 Å]", "Mg2": "4 Mg (1 at 3.12, 2 at 3.17 and 1 at 3.19 Å) and 12 Al (3 at 3.13, 4 at 3.17 and 5 at 3.19 Å)", "Mg3": "5 Al (1 at 2.94, 2 at 2.95 and 2 at 3.11 Å) and 7 Mg at 3.03 to 3.12 Å", "Mg4": "6 Al (2 at 3.01, 2 at 3.12 and 2 at 3.21 Å), 5 Mg (2 at 3.06, 1 at 3.19 and 2 at 3.26 Å) and 1 Ge at 3.10 Å", "Mg5": "5 Al at 2.89 to 3.24 Å, 7 Mg at 3.04 to 3.26 Å and 1 Ge at 3.07 Å", "Mg6 and Mg9": "5 Al at 2.84 to 3.20 Å, 7 Mg at 3.02 to 3.55 Å and 1 Ge at 2.90 to 3.19 Å", "Mg7": "5 Al at 2.88 to 3.07 Å and 8 Mg at 3.05 to 3.55 Å", "Mg8": "7 Mg at 3.04 to 3.64 Å and 9 Al at 3.06 to 3.49 Å", "Mg10": "5 Al at 2.87 to 3.24 Å and 8 Mg (7 at 3.06 to 3.22 and 1 at 3.64 Å)", "Al1, Al3 and Al6": "3 Al at 2.67 to 2.73 Å and 8 Mg at 2.85 to 3.41 Å", "Al2 and Al5": "3 Al at 2.66 to 2.73 Å, 1 Ge at 2.72 to 2.78 Å and 7 Mg at 2.89 to 3.20 Å", "Al4 and Al7": "3 Al at 2.66 to 2.75 Å and 9 Mg at 2.84 to 3.49 Å [distorted icosahedron]", "Ge": "3 Al (1 at 2.72 and 2 at 2.78 Å) and 8 Mg at 2.90 to 3.19 Å"}, "lowest_mixture_of_other_formulas": [{"formula": "Mg3Al2", "space_group": "P4_132", "share_of_atoms": 0.69, "formation_energy_eV_per_atom": -0.018, "structure_is_from": "OQMD"}, {"formula": "MgAl2", "space_group": "P6_3/mmc", "share_of_atoms": 0.207, "formation_energy_eV_per_atom": -0.012, "structure_is_from": "the Materials Project"}, {"formula": "Mg2Ge", "space_group": "Fm-3m", "share_of_atoms": 0.103, "formation_energy_eV_per_atom": -0.351, "structure_is_from": "the Materials Project"}], "energy_above_that_mixture_meV_per_atom": 40}, "notes_on_the_results": {"notes": ["Another structure of this formula, one from the Materials Project in space group R3m, lies 8 meV per atom above the crystal.", "No moments survive from a start with parallel spins."]}, "run_times": {"relaxation_and_ground_state": ["The learned potential PET-MAD, first guess at the structure, which DFT may not use (29 atoms): 12 s on 4 vCPUs (Intel Xeon).", "r²SCAN single point, 4 runs (29 atoms): from 12 s (4×4×4 k-mesh, light settings) to 36 s (180 k-points) on 16 vCPUs, summing to 95 s.", "r²SCAN relaxation, 2 runs (29 atoms, 5 steps): 33 s (72 k-points) and 68 s (180 k-points) on 16 vCPUs (AMD EPYC).", "r²SCAN single point with band energies (29 atoms, 90 k-points, bands at 149 k-points): 69 s on 16 vCPUs (AMD EPYC).", "Together these used 71 vCPU-minutes."]}}